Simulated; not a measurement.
{"material": "amorphous SiO₂/largely crystalline HfO₂ with an oxide layer of 75% Ge and 25% Y", "family": "dipole layers between amorphous silica and largely crystalline hafnia", "design": {"dopant": "Ge", "codopant": "Y", "share": 25}, "added_cations_1e14_per_cm2": {"Ge": 5.44, "Y": 1.81}, "method": "Learned potentials made this structure. NEP89 quenched the two films, and PET-MAD relaxed them, and then, with every mass set to 25 u, melted the middle of the stack at 5000 K, held it at 3200 K for 4.5 ps, cooled it to 1400 K in 9 ps and then to 100 K, and relaxed it. r²SCAN at 500 eV (PAW, Γ point, dipole correction) then relaxed it for up to 12 steps, towards 0.12 eV/Å. Atoms tagged 0 stayed where the potentials put them, and those tagged 2 moved as one body. The undoped stacks' and crystalline oxides' values were calculated beforehand in the DFT code, with the same PAW files. A threshold shift is the vacuum step of a blank, which is the same stack with a layer of HfO₂, less this stack's.", "check_against_measurements": "This method missed its check: for six elements, differences between mean shifts were 0.32 V off, where 0.25 was allowed and predicting no change gives 0.44. That supports a large change's direction, and not its size. The other quantities are unchecked. No measured shift was compared for Ge. Measured with Y alone, in other stacks: −0.14 V for 0.1 nm of its oxide, and −0.22 V for 0.7 nm (Zheng et al., IEEE Transactions on Electron Devices, 2022).", "limits": "There is no silicon channel, gate metal or fixed charge, and the layer was put at the interface by hand. The potentials have no explicit long-range electrostatics. PET-MAD's energies favour large dipoles more than r²SCAN's do, so it probably exaggerates differences between layers. The slab's free faces can set its gap. The melt's height is fixed by an assumed volume for each oxide, which the added thickness mostly repeats.", "note": "This is one small glass. Its step scatters from glass to glass by 0.6 to 1.2 V, depending on the layer, so only the mean of many is a prediction. A state's shares are as the DFT code divides it among the atoms, and another division would give other shares.", "zero_of_the_shifts": "The blank only adds HfO₂ to HfO₂, which should shift nothing, yet its vacuum step lies 0.26 ± 0.05 V from that of the stack with no layer, for an unknown cause. So the zero of these shifts is unsure by about that much, and those from the blank were mostly more negative than the measured ones. This layer's mean shift is negative from the blank and positive from the stack with no layer, so the calculation doesn't show which way it moves a threshold.", "threshold_shift_of_all_cells_V": {"mean": -0.084, "standard_error": 0.071, "cells": 126, "mean_from_the_stack_with_no_layer": 0.177}, "r2SCAN": {"vacuum_step_hafnia_less_silica_eV": -1.991, "slab_gap_eV": 3.844, "highest_filled_state_shares": {"Si": 0.04, "O": 0.94, "Hf": 0.0, "Ge": 0.0, "Y": 0.02}, "lowest_empty_state_shares": {"Si": 0.0, "O": 0.42, "Hf": 0.57, "Ge": 0.01, "Y": 0.0}, "threshold_shift_V": 0.482, "largest_force_left_eV_per_angstrom": 0.08, "dopants": {"Ge": {"effective_coordination_number": 4.13, "oxygen_bond_angstrom": 1.757, "share_of_its_oxygens_on_Si": 0.4, "share_of_its_oxygens_on_Hf": 0.56}, "Y": {"effective_coordination_number": 3.67, "oxygen_bond_angstrom": 2.181, "share_of_its_oxygens_on_Si": 0.5, "share_of_its_oxygens_on_Hf": 0.38}}, "Si_O_Si_bridges": 39, "oxygens_on_one_Si": 18, "O_O_bonds": 0}, "structure_from_the_learned_potentials": {"cell_angstrom": [10.5, 10.5, 29.0], "elements": "Si O O O O O O Si O Si O O Si O Si Si O O O O O O O Si O Si Si Si O Si O O Si O Si O O O Si Si O O O O O O Si Si O O O O O O Si Si O O O O O Si Si O O O O Si O Si O Si O Hf Hf O Hf Hf Hf O O Hf Hf O O Hf Hf O Hf O O O O O O O Hf O Hf Hf O O O Hf O O O O O O Hf O O Hf O O O Hf O O O Hf O O O Hf O Hf O O O O O O O Hf Hf O Hf Hf O O O O Ge O Ge Ge O O Y O O O O O O O O Ge Y Ge O Ge O O O", "tags": "00010101010100010110011010101001110000010110100111100011001011001011111012222121222122121121212221111221221122111111122222211221112121211221211111111111111111111111111", "positions_angstrom": [[4.192, 7.309, 6.149], [10.113, 2.678, 6.825], [5.676, 0.878, 5.027], [3.636, 6.786, 12.951], [7.445, 2.252, 6.532], [3.452, 8.849, 11.413], [2.158, 2.069, 6.303], [7.444, 7.811, 12.222], [2.629, 6.923, 5.921], [1.037, 1.5, 12.057], [1.363, 6.406, 8.249], [1.962, 6.826, 10.809], [7.486, 5.762, 8.483], [6.693, 7.176, 8.37], [5.198, 10.013, 5.846], [9.048, 8.737, 9.87], [8.448, 8.192, 6.282], [7.695, 5.318, 9.963], [8.555, 8.66, 13.1], [10.499, 6.681, 5.882], [5.989, 3.708, 5.159], [0.989, 1.447, 10.419], [10.19, 7.642, 9.588], [3.377, 1.341, 7.099], [0.025, 7.467, 17.24], [1.363, 6.176, 6.621], [10.084, 5.508, 14.673], [5.959, 2.256, 5.909], [5.031, 0.741, 11.245], [1.162, 3.162, 6.985], [6.44, 9.789, 6.867], [8.758, 3.836, 11.687], [0.784, 6.47, 9.759], [0.037, 0.597, 12.958], [8.837, 1.728, 7.129], [5.156, 6.067, 5.789], [8.263, 9.516, 8.685], [6.666, 4.734, 7.529], [5.213, 7.354, 8.987], [10.319, 4.342, 11.84], [4.788, 8.552, 5.242], [4.513, 2.688, 12.994], [4.528, 6.606, 10.283], [4.737, 2.256, 7.009], [7.887, 7.969, 10.686], [1.644, 3.34, 8.54], [6.424, 5.077, 5.935], [3.884, 1.818, 11.824], [3.332, 2.69, 10.557], [2.685, 6.75, 15.469], [0.729, 3.087, 12.294], [8.926, 6.031, 7.8], [8.643, 1.626, 8.737], [3.774, 10.405, 6.515], [3.851, 7.384, 14.487], [7.405, 4.824, 11.478], [4.245, 7.67, 7.746], [7.83, 5.786, 5.434], [5.452, 8.925, 9.58], [1.404, 4.589, 6.298], [10.334, 5.337, 13.079], [9.788, 8.071, 15.926], [8.938, 6.659, 6.289], [8.978, 0.225, 6.517], [2.561, 1.106, 12.476], [2.813, 1.052, 8.596], [0.185, 5.099, 10.441], [2.154, 2.17, 9.551], [9.758, 9.83, 10.801], [3.398, 7.219, 11.394], [7.338, 6.17, 12.428], [8.029, 9.513, 7.075], [9.601, 4.159, 18.236], [9.539, 1.465, 23.547], [4.291, 9.298, 22.446], [0.793, 7.859, 23.97], [6.04, 1.463, 23.547], [0.847, 3.087, 18.325], [9.539, 6.714, 23.546], [4.053, 9.42, 20.253], [2.541, 8.182, 22.153], [7.789, 9.301, 22.449], [2.541, 6.711, 23.543], [6.541, 5.938, 17.772], [0.787, 5.418, 23.912], [0.79, 4.048, 22.444], [0.859, 8.414, 18.716], [7.785, 5.421, 23.919], [2.482, 0.541, 19.784], [2.316, 9.938, 18.057], [7.791, 2.613, 23.973], [8.346, 6.955, 19.704], [6.041, 2.934, 22.158], [5.689, 2.931, 18.014], [7.792, 7.862, 23.973], [4.29, 7.859, 23.972], [7.789, 4.051, 22.447], [8.698, 4.997, 15.28], [6.32, 7.757, 16.59], [6.055, 10.391, 19.818], [7.879, 9.604, 20.436], [2.54, 2.931, 22.152], [4.288, 2.61, 23.971], [3.875, 9.93, 16.455], [7.785, 0.172, 23.922], [9.528, 0.212, 21.962], [9.868, 9.984, 18.174], [6.575, 2.871, 15.624], [0.793, 2.61, 23.971], [2.536, 0.207, 21.961], [2.483, 5.675, 19.847], [4.496, 6.577, 19.994], [6.012, 9.75, 16.119], [4.763, 2.942, 14.889], [3.579, 4.185, 15.728], [2.606, 7.459, 18.844], [7.807, 0.767, 12.151], [0.791, 9.298, 22.445], [9.539, 8.186, 22.158], [6.036, 0.21, 21.961], [0.787, 0.168, 23.914], [4.29, 4.048, 22.444], [2.537, 5.457, 21.96], [5.014, 0.25, 18.123], [2.792, 2.26, 18.579], [6.04, 6.711, 23.546], [6.034, 5.46, 21.96], [6.434, 1.141, 16.886], [0.788, 9.657, 20.344], [0.632, 6.769, 19.951], [4.291, 0.168, 23.917], [4.34, 8.121, 17.274], [6.041, 8.184, 22.158], [0.919, 4.235, 20.242], [9.528, 5.461, 21.96], [9.572, 5.437, 19.871], [9.3, 0.405, 19.844], [9.54, 2.935, 22.158], [2.54, 1.462, 23.544], [6.573, 6.16, 19.809], [4.29, 5.417, 23.916], [4.054, 4.16, 20.191], [7.715, 4.494, 20.28], [7.53, 1.06, 18.912], [4.417, 2.776, 19.171], [10.346, 9.594, 15.589], [5.058, 9.469, 11.168], [4.288, 8.067, 19.056], [3.576, 8.975, 14.735], [6.017, 8.595, 12.377], [7.46, 2.006, 10.512], [6.31, 3.695, 11.347], [8.205, 8.025, 16.182], [4.406, 1.275, 15.792], [10.263, 7.113, 14.74], [0.539, 1.598, 19.678], [2.073, 4.872, 17.91], [0.758, 4.7, 15.514], [0.441, 1.792, 16.861], [9.126, 10.202, 12.391], [7.717, 4.237, 16.961], [9.896, 0.426, 16.621], [5.351, 7.001, 15.023], [2.282, 5.228, 16.152], [4.45, 1.416, 20.297], [6.104, 8.368, 19.028], [8.336, 1.059, 16.302]]}, "structure_after_r2SCAN": {"cell_angstrom": [10.5, 10.5, 29.0], "elements": "Si O O O O O O Si O Si O O Si O Si Si O O O O O O O Si O Si Si Si O Si O O Si O Si O O O Si Si O O O O O O Si Si O O O O O O Si Si O O O O O Si Si O O O O Si O Si O Si O Hf Hf O Hf Hf Hf O O Hf Hf O O Hf Hf O Hf O O O O O O O Hf O Hf Hf O O O Hf O O O O O O Hf O O Hf O O O Hf O O O Hf O O O Hf O Hf O O O O O O O Hf Hf O Hf Hf O O O O Ge O Ge Ge O O Y O O O O O O O O Ge Y Ge O Ge O O O", "tags": "00010101010100010110011010101001110000010110100111100011001011001011111012222121222122121121212221111221221122111111122222211221112121211221211111111111111111111111111", "positions_angstrom": [[4.192, 7.309, 6.149], [10.113, 2.678, 6.825], [5.676, 0.878, 5.027], [3.723, 6.802, 12.928], [7.445, 2.252, 6.532], [3.417, 8.831, 11.362], [2.158, 2.069, 6.303], [7.425, 7.847, 12.221], [2.629, 6.923, 5.921], [1.019, 1.519, 12.044], [1.363, 6.406, 8.249], [1.967, 6.766, 10.823], [7.486, 5.762, 8.483], [6.693, 7.176, 8.37], [5.198, 10.013, 5.846], [9.05, 8.742, 9.871], [8.448, 8.192, 6.282], [7.695, 5.311, 9.962], [8.518, 8.708, 13.109], [10.499, 6.681, 5.882], [5.989, 3.708, 5.159], [0.97, 1.455, 10.407], [10.198, 7.643, 9.621], [3.377, 1.341, 7.099], [0.275, 7.578, 17.084], [1.363, 6.176, 6.621], [10.27, 5.652, 14.545], [5.959, 2.256, 5.909], [4.981, 0.728, 11.227], [1.162, 3.162, 6.985], [6.44, 9.789, 6.867], [8.789, 3.901, 11.728], [0.787, 6.462, 9.752], [-0.003, 0.645, 12.944], [8.837, 1.728, 7.129], [5.156, 6.067, 5.789], [8.263, 9.516, 8.685], [6.666, 4.734, 7.529], [5.213, 7.354, 8.987], [10.359, 4.373, 11.794], [4.788, 8.552, 5.242], [4.515, 2.687, 12.943], [4.542, 6.595, 10.277], [4.737, 2.256, 7.009], [7.881, 7.99, 10.69], [1.644, 3.34, 8.54], [6.424, 5.077, 5.935], [3.856, 1.806, 11.803], [3.308, 2.696, 10.552], [2.879, 6.872, 15.447], [0.742, 3.111, 12.273], [8.926, 6.031, 7.8], [8.643, 1.626, 8.737], [3.774, 10.405, 6.515], [4.024, 7.468, 14.419], [7.43, 4.861, 11.497], [4.245, 7.67, 7.746], [7.83, 5.786, 5.434], [5.445, 8.925, 9.568], [1.404, 4.589, 6.298], [10.484, 5.446, 12.96], [9.989, 8.188, 15.8], [8.938, 6.659, 6.289], [8.978, 0.225, 6.517], [2.536, 1.107, 12.464], [2.813, 1.052, 8.596], [0.18, 5.066, 10.358], [2.142, 2.167, 9.541], [9.742, 9.843, 10.808], [3.403, 7.202, 11.374], [7.338, 6.208, 12.438], [8.029, 9.513, 7.075], [9.808, 4.234, 18.107], [9.748, 1.523, 23.433], [4.5, 9.357, 22.332], [1.001, 7.918, 23.857], [6.249, 1.522, 23.434], [1.054, 3.163, 18.223], [9.748, 6.773, 23.432], [4.266, 9.481, 20.144], [2.75, 8.24, 22.04], [7.998, 9.36, 22.336], [2.749, 6.769, 23.429], [6.759, 5.991, 17.636], [0.996, 5.477, 23.799], [0.999, 4.106, 22.331], [1.069, 8.48, 18.605], [7.994, 5.479, 23.806], [2.681, 0.613, 19.682], [2.52, 10.017, 17.963], [8.0, 2.672, 23.859], [8.546, 7.004, 19.579], [6.249, 2.992, 22.044], [5.893, 3.0, 17.908], [8.0, 7.921, 23.86], [4.498, 7.918, 23.858], [7.998, 4.109, 22.334], [8.874, 5.162, 15.149], [6.526, 7.839, 16.491], [6.275, 10.452, 19.701], [8.092, 9.669, 20.326], [2.749, 2.99, 22.039], [4.497, 2.668, 23.858], [4.071, 10.016, 16.365], [7.994, 0.23, 23.808], [9.737, 0.27, 21.848], [10.079, 10.076, 18.053], [6.73, 2.957, 15.48], [1.001, 2.668, 23.857], [2.744, 0.265, 21.847], [2.7, 5.749, 19.736], [4.714, 6.638, 19.876], [6.225, 9.838, 16.024], [4.902, 3.022, 14.79], [3.739, 4.278, 15.636], [2.817, 7.539, 18.761], [7.785, 0.803, 12.13], [1.0, 9.356, 22.331], [9.748, 8.244, 22.044], [6.244, 0.269, 21.848], [0.996, 0.227, 23.801], [4.499, 4.107, 22.331], [2.746, 5.515, 21.846], [5.223, 0.336, 18.017], [2.992, 2.334, 18.494], [6.249, 6.77, 23.433], [6.243, 5.518, 21.846], [6.629, 1.238, 16.762], [0.98, 9.727, 20.229], [0.833, 6.828, 19.817], [4.499, 0.227, 23.804], [4.549, 8.212, 17.174], [6.25, 8.243, 22.044], [1.12, 4.303, 20.138], [9.737, 5.519, 21.847], [9.774, 5.492, 19.755], [9.506, 0.476, 19.732], [9.749, 2.994, 22.044], [2.749, 1.52, 23.431], [6.778, 6.194, 19.664], [4.499, 5.476, 23.802], [4.269, 4.214, 20.086], [7.923, 4.547, 20.164], [7.732, 1.13, 18.816], [4.627, 2.828, 19.066], [10.493, 9.723, 15.449], [5.023, 9.466, 11.145], [4.504, 8.139, 18.95], [3.784, 9.064, 14.643], [5.993, 8.623, 12.36], [7.469, 2.049, 10.502], [6.344, 3.721, 11.402], [8.418, 8.115, 16.108], [4.578, 1.365, 15.708], [10.464, 7.256, 14.594], [0.729, 1.68, 19.573], [2.267, 4.949, 17.812], [0.928, 4.837, 15.396], [0.698, 1.867, 16.748], [9.1, 10.235, 12.382], [7.946, 4.296, 16.787], [10.1, 0.543, 16.514], [5.538, 7.09, 14.932], [2.449, 5.333, 16.058], [4.661, 1.472, 20.198], [6.323, 8.428, 18.908], [8.565, 1.268, 16.247]]}, "run_times": ["melt and quench of 2 cells with the learned potential PET-MAD, 64 runs (167 atoms): 2,322 to 6,673 s each on 4 vCPUs (AMD EPYC, Intel Xeon).", "r²SCAN relaxation, 127 runs (167 atoms): 107 to 737 s each on 16 vCPUs (AMD EPYC, Intel Xeon).", "HSE06 single point, 4 runs (167 atoms): 471 to 529 s each on 16 vCPUs (AMD EPYC)."]}